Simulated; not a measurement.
{"defect": "interstitial H", "place": "4.2 Å into the amorphous ZrO₂ from interface 2, amorphous ZrO₂ over amorphous Al₂O₃", "stack": "amorphous ZrO₂ on amorphous Al₂O₃", "series": ["interstitial H in a stack of amorphous ZrO₂ on amorphous Al₂O₃, by its depth at interface 2, amorphous ZrO₂ over amorphous Al₂O₃"], "model": "The clean cell has 250 atoms and is 11.0 × 11.0 Å in the plane. It repeats 12 Å of amorphous ZrO₂ and 11 Å of amorphous Al₂O₃, with no vacuum. The periodic stack has 12 Å of amorphous ZrO₂ and 11 Å of amorphous Al₂O₃, with two abrupt interfaces and no hydrogen. Both glasses were melted and quenched together, with walls to keep their cations from mixing, on the learned potential NEP89, and then annealed on the learned potential PET-MAD, while a restraint kept the layers from polarising along the normal. This one was chosen from 8 that r²SCAN relaxed, by their energies, gaps, built-in fields and odd coordinations. It was made with Hf, of which Zr then replaced all. r²SCAN aged it by keeping whichever of 294 local disturbances lowered it, and relaxed its atoms and its period at a fixed area. The glass rearranged a little on that replacement, with atoms moving by up to 1.3 Å. It is one model of many possible local structures.", "method": "Plane-wave PAW DFT in our DFT code, with waves that fade out about a cutoff of 510 eV and end at 561, the one k-point (¼, ¼, ¼) and 0.01 eV of Gaussian smearing. The meta-GGA r²SCAN and the screened hybrid HSE06 each relaxed all the atoms, at a fixed lattice. The learned potential PET-MAD, which knows no charge, relaxed 70 starts near this site and proposed 32 forms. Rough neutral single points, and then the relaxed states' orbitals, suggested which charges could be stable with the Fermi level between about 0.0 and 5.3 eV on HSE06's scale below. No charge past ±4 was tried, nor past ±2 in a cell that differs from the clean one only by an O atom or an added H. r²SCAN relaxed the likeliest forms, and some that were built by rule, with the charge +2, +1, 0, −1 or −2. In each charge that it held, it also relaxed any new form among the lowest two that another learned potential found from those forms and 32 or more distortions. That search had two rounds, whose starts and forms are counted together, repeats included. The second had more and other distortions, and handed up to twice as many forms to r²SCAN. HSE06 relaxed the lowest of them and further starts, with the charge +1, 0, −1 or −2. Each charge's lowest state was then solved again, in every functional, with a free spin and a search for lower electronic states. A charge counts only if it stays at the defect. Its periodic images are removed by this study's own solution of Komsa and Pasquarello's model, with a Gaussian charge and a fitted dipole between layers of calculated permittivity, lined up at the far atoms. As a check, HSE06 relaxed each state again in a cell of twice the area, without that search. A layer's band edges are calculated apart, in the same functional on a k-mesh, and lined up by the potential at its inner atoms. They are the bulk material's, and lack a thin layer's confinement, though a monolayer's are those of the lone sheet. A crystal's have r²SCAN's shift from spin–orbit coupling, which nothing else has, and a glass's lie in the tails of its bands. No energy has vibrations or temperature.", "known_errors": "Against 10 measured levels of dangling bonds at Si and SiC under SiO₂, HSE06 was 0.58 eV off on average (28% of the gap). That failed our check, as it did no better between like cases than predicting no change. On Si its +1/0 levels were on average 0.31 eV too low (28%), and its 0/−1 levels 0.13 eV too high (12%). On SiC those of a C adatom over a second-layer C, which may not be the measured centre, were 2.01 eV too high (62%). Against 46 measured levels of main-group defects in bulk crystals, placed in the middle of such stacks' channels, HSE06 gave a value for 43, and was 0.13 eV off on average (7% of the gap). That missed our marks, but beat predicting no change between like cases. Against 24 measured levels of transition metals placed likewise, HSE06 was 0.18 eV off on average (13% of the gap). That passed our check. Against 9 measured levels in insulators, which are less surely assigned, HSE06 gave a value for 7, and was 0.54 eV off on average (8% of the insulator's calculated gap), mostly too low. That missed our marks, but beat predicting no change between like cases. Against 36 measured valence offsets at insulators, HSE06 was 0.73 eV off on average (36% of their size), mostly too low. That missed our marks, but beat predicting no change between like cases. HSE06's isotropic hyperfine couplings were a median of 22% from 9 measured ones. That missed our marks, but beat predicting no change between like cases. A 4×4 k-mesh moved r²SCAN's formation energies of seven defects by up to 0.03 eV (about 1%) in a stack on Si that is 12 Å wide, and a Si vacancy's by 0.18 eV (about 5%) in one of 11 Å. The search for forms had one round unless the method says two, and it can miss a lower one, above all in a glass. After one round, a harder search put some charge over 0.1 eV lower in r²SCAN in 18 of 70 random defects, by 0.55 eV on average (19% of those formation energies) and up to 1.3. After two, a third round did so in 8 of 50 others, by 0.47 eV on average (23% of those formation energies) and up to 1.0. A state with fewer than two unpaired electrons had our DFT code's light search for lower electronic states, and its standard one lowered none of 180 such states. In 139 defects, VASP's r²SCAN levels on the same structures differed by 0.02 eV on average (0.8% of the first layer's HSE06 gap).", "notes": ["In HSE06's charge 0 the H is no atom or hydride, but still a proton on an anion, and each electron beyond charge +1 lies on the stack's own atoms beside it.", "A level within about 1 eV of an edge of amorphous ZrO₂ may be that of a carrier which the glass traps by itself, beside the defect.", "In HSE06 the valence band of amorphous Al₂O₃ reaches into the gap of amorphous ZrO₂, to 0.38 eV, so a level or a Fermi level under that lies in that band."], "conventions": "Edges, levels and orbitals count from each functional's own valence edge of amorphous ZrO₂, where that layer comes nearest to the defect. A formation energy has the Fermi level there, and exchanges atoms with H₂ molecules. Atoms keep their numbers in the clean stack. The near atoms' places count from the defect's centre, with z across the layers. Each is at its periodic image nearest that, so a bond may cross the cell's edge. An IAO charge is an atom's charge in our DFT code's intrinsic atomic orbitals. A distortion includes any shift of whole layers against each other, which so small a cell can exaggerate.", "band_edges_eV": {"HSE06": {"amorphous ZrO₂": {"valence": 0.0, "conduction": 5.06}, "amorphous Al₂O₃": {"valence": 0.38, "conduction": 5.82}}, "HISS": {"amorphous ZrO₂": {"valence": 0.0, "conduction": 5.85}, "amorphous Al₂O₃": {"valence": 0.3, "conduction": 6.81}}, "TASK": {"amorphous ZrO₂": {"valence": 0.0, "conduction": 4.67}, "amorphous Al₂O₃": {"valence": 0.48, "conduction": 6.6}}, "r²SCAN": {"amorphous ZrO₂": {"valence": 0.0, "conduction": 3.99}, "amorphous Al₂O₃": {"valence": 0.52, "conduction": 4.89}}}, "lowest held charges as the Fermi level rises through the gap of amorphous ZrO₂": {"HSE06": ["+1", "−1", "−2"], "HISS": ["+1", "−1", "−2"], "TASK": ["+1", "−1", "−2"], "r²SCAN": ["+1", "−1"]}, "charge_transition_levels": [{"charges": "+1/0", "eV": {"HSE06": 4.61, "HISS": 5.26, "TASK": 4.12, "r²SCAN": 3.82}, "against amorphous ZrO₂": {"in the gap": ["HSE06", "HISS", "TASK", "r²SCAN"]}, "in_HSE06": {"both_charges_can_be_the_lowest": false, "mass_weighted_distortion_angstrom_root_u": 13.2, "note": "The two charges differ in their bonds, so the distortion and any relaxation energy include that rebonding, which may have a barrier.", "from the edges of amorphous ZrO₂, eV": {"over_valence": 4.61, "under_conduction": 0.45}, "from the edges of amorphous Al₂O₃, eV": {"over_valence": 4.23, "under_conduction": 1.21}, "at the fixed atoms of charge 0": {"vertical_level_eV": 3.36, "relaxation_energy_eV": 1.25}, "eV in a cell of twice the area": 4.64}}, {"charges": "+1/−1", "eV": {"HSE06": 3.58, "HISS": 4.13, "TASK": 3.11, "r²SCAN": 2.82}, "against amorphous ZrO₂": {"in the gap": ["HSE06", "HISS", "TASK", "r²SCAN"]}, "in_HSE06": {"both_charges_can_be_the_lowest": true, "mass_weighted_distortion_angstrom_root_u": 11.2, "note": "The two charges differ in their bonds, so the distortion and any relaxation energy include that rebonding, which may have a barrier.", "from the edges of amorphous ZrO₂, eV": {"over_valence": 3.58, "under_conduction": 1.48}, "from the edges of amorphous Al₂O₃, eV": {"over_valence": 3.2, "under_conduction": 2.24}, "eV in a cell of twice the area": 3.59}}, {"charges": "0/−1", "eV": {"HSE06": 2.55, "HISS": 3.01, "TASK": 2.09, "r²SCAN": 1.82}, "against amorphous ZrO₂": {"in the gap": ["HSE06", "HISS", "TASK", "r²SCAN"]}, "in_HSE06": {"both_charges_can_be_the_lowest": false, "mass_weighted_distortion_angstrom_root_u": 10.5, "note": "The two charges differ in their bonds, so the distortion and any relaxation energy include that rebonding, which may have a barrier.", "from the edges of amorphous ZrO₂, eV": {"over_valence": 2.55, "under_conduction": 2.51}, "from the edges of amorphous Al₂O₃, eV": {"over_valence": 2.17, "under_conduction": 3.27}, "at the fixed atoms of charge −1": {"vertical_level_eV": 0.1, "relaxation_energy_eV": 2.45}, "eV in a cell of twice the area": 2.54}}, {"charges": "−1/−2", "eV": {"HSE06": 4.83, "HISS": 5.52, "TASK": 4.37, "r²SCAN": 4.01}, "against amorphous ZrO₂": {"in the gap": ["HSE06", "HISS", "TASK"], "over the conduction edge": ["r²SCAN"]}, "in_HSE06": {"both_charges_can_be_the_lowest": true, "mass_weighted_distortion_angstrom_root_u": 4.7, "note": "The two charges differ in their bonds, so the distortion and any relaxation energy include that rebonding, which may have a barrier.", "from the edges of amorphous ZrO₂, eV": {"over_valence": 4.83, "under_conduction": 0.23}, "from the edges of amorphous Al₂O₃, eV": {"over_valence": 4.46, "under_conduction": 0.98}, "at the fixed atoms of charge −2": {"vertical_level_eV": 3.75, "relaxation_energy_eV": 1.08}, "eV in a cell of twice the area": 4.88}}], "U = E(q+1) + E(q−1) − 2E(q), in eV, by q": {"0": {"HSE06": -2.06, "HISS": -2.25, "TASK": -2.03, "r²SCAN": -1.99}, "−1": {"HSE06": 2.28, "HISS": 2.51, "TASK": 2.28, "r²SCAN": 2.18}}, "charge_states": [{"charge": "+1", "formation_energy_eV": {"HSE06": -3.01, "HISS": -3.62, "r²SCAN": -2.28}, "in_HSE06": {"net_spin_moment_mu_B": 0, "atoms": [{"atom": "H251", "bonds_angstrom": {"O70": 0.967}, "iao_charge": 0.38}, {"atom": "Zr33", "bonds_angstrom": {"O59": 1.964, "O246": 2.067, "O58": 2.122, "O215": 2.208, "O53": 2.275, "O97": 2.327, "O77": 2.814}, "iao_charge": 1.62, "iao_charge_in_the_clean_stack": 1.64}, {"atom": "O70", "bonds_angstrom": {"H251": 0.967, "Zr10": 2.11, "Zr16": 2.169}, "bond_angles_degrees": [107.7, 111.3, 138.1], "iao_charge": -0.76, "iao_charge_in_the_clean_stack": -0.75}, {"atom": "Zr36", "bonds_angstrom": {"O47": 2.049, "O89": 2.067, "O51": 2.069, "O184": 2.092, "O175": 2.169, "O75": 2.219}, "iao_charge": 1.62, "iao_charge_in_the_clean_stack": 1.62}, {"atom": "O237", "bonds_angstrom": {"Zr29": 2.081, "Zr14": 2.232, "Zr9": 2.234}, "bond_angles_degrees": [100.9, 104.5, 138.2], "iao_charge": -0.85, "iao_charge_in_the_clean_stack": -0.89}, {"atom": "O86", "bonds_angstrom": {"Zr25": 2.133, "Zr38": 2.153, "Zr3": 2.3, "Zr37": 2.466}, "bond_angles_degrees": [90.3, 93.6, 94.0, 94.5, 113.5, 151.3], "iao_charge": -0.82, "iao_charge_in_the_clean_stack": -0.86}, {"atom": "Al161", "bonds_angstrom": {"O236": 1.798, "O101": 1.818, "O173": 1.827, "O49": 1.84, "O189": 1.916}, "iao_charge": 1.22, "iao_charge_in_the_clean_stack": 1.18}], "new_bonds_angstrom": {"Zr9–O237": 2.23, "Zr33–O53": 2.28, "Zr33–O77": 2.81, "O70–H251": 0.97}, "broken_bonds_angstrom": {"Zr33–O70": 3.15, "Zr36–O237": 3.19, "O86–Al161": 2.77}, "largest_move_of_a_host_atom_angstrom": {"within 5 Å": 0.69, "beyond": 0.67}, "included_correction_for_periodic_images_eV": 0.03, "near_atoms_angstrom": {"H251": [0.46, 0.09, 0.37], "O70": [0.34, -0.79, 0.0], "O99": [-1.22, 0.26, 2.04], "Zr16": [-0.94, -1.92, 1.33], "O229": [-1.73, 1.79, -0.65], "Zr10": [1.78, -1.19, -1.5], "O84": [-2.38, -1.1, 0.11], "O58": [1.61, 1.52, 1.57], "O198": [0.66, 0.18, -2.63], "Zr35": [-0.26, 1.99, -2.08], "O97": [2.9, -0.3, 0.03], "O222": [1.32, 2.47, -1.04], "Zr21": [-2.92, 0.79, 0.82], "O59": [1.14, -1.77, 2.49], "Zr33": [2.42, -0.29, 2.31], "O219": [0.32, -2.76, -2.01], "O175": [-0.24, -3.62, 0.58], "Zr31": [0.41, 2.43, 2.99], "O215": [1.13, 0.66, 3.83], "O51": [-1.05, 3.74, 2.26], "O89": [1.42, 4.1, 1.85], "Zr3": [-0.61, -4.5, -1.31], "O246": [4.15, -1.38, 1.99], "Zr38": [0.87, -3.3, -3.94], "O184": [0.92, 5.37, -0.29], "O53": [3.36, -0.78, 4.33], "O75": [-1.8, 5.24, 0.08], "O77": [4.58, 1.39, 2.96], "Zr36": [-0.13, 5.43, 1.52], "O47": [0.82, -4.68, 3.1], "Zr37": [2.73, -4.93, -0.97], "Zr14": [-2.82, 3.63, 3.41], "Zr9": [-3.36, -3.23, 3.46], "O86": [1.06, -5.1, -2.77], "Zr25": [-0.24, 4.76, -4.02], "O49": [3.63, 3.56, -3.74], "O189": [2.9, -3.9, -4.73], "O237": [-2.37, -5.21, 3.76], "O101": [1.78, 4.62, -5.0], "O236": [4.05, -5.08, -2.76], "Al161": [3.31, 5.29, -4.28], "Zr29": [-1.85, -5.23, 5.77], "O173": [4.12, 5.17, -5.91]}}, "change of HSE06's formation energy in a cell of twice the area, eV": -0.01, "higher_forms_without_the_electronic_search": {"HSE06": [{"eV_higher": 0.08, "net_spin_moment_mu_B": 0, "new_bonds_angstrom": {"O70–H251": 0.96}}], "r²SCAN": [{"eV_higher": 0.1, "net_spin_moment_mu_B": 0, "new_bonds_angstrom": {"O70–H251": 0.97}}, {"eV_higher": 0.13, "net_spin_moment_mu_B": 0, "new_bonds_angstrom": {"O99–H251": 0.97}, "broken_bonds_angstrom": {"Zr7–O52": 3.11, "Zr7–O114": 2.87, "O86–Al161": 2.6}}, {"eV_higher": 0.18, "net_spin_moment_mu_B": 0, "new_bonds_angstrom": {"O58–H251": 0.98}}]}}, {"charge": "0", "formation_energy_eV": {"HSE06": 1.6, "HISS": 1.64, "r²SCAN": 1.54}, "in_HSE06": {"net_spin_moment_mu_B": 1, "atoms": [{"atom": "H251", "bonds_angstrom": {"O70": 0.964}, "iao_charge": 0.39}, {"atom": "Zr20", "bonds_angstrom": {"O61": 2.131, "O43": 2.154, "O75": 2.199, "O229": 2.204, "O92": 2.209, "O194": 2.38, "O199": 2.57}, "iao_charge": 1.39, "iao_charge_in_the_clean_stack": 1.6}], "new_bonds_angstrom": {"O70–H251": 0.96}, "largest_move_of_a_host_atom_angstrom": {"within 5 Å": 0.32, "beyond": 0.19}, "hirshfeld_spins": {"Zr20": 0.44, "Zr21": 0.24}, "hyperfine_couplings_MHz": [{"atom": "Zr20", "isotope": "Zr-91", "isotropic": 20.0, "principal_values": [-1.4, 22.3, 39.0]}, {"atom": "Zr21", "isotope": "Zr-91", "isotropic": 4.9, "principal_values": [-10.8, 7.2, 18.3]}, {"atom": "O43", "isotope": "O-17", "isotropic": -5.8, "principal_values": [-13.7, -2.4, -1.4]}, {"atom": "O229", "isotope": "O-17", "isotropic": -1.5, "principal_values": [-9.7, 1.1, 4.0]}], "localised_orbitals": [{"eV": 3.71, "spin": "up", "filling": 1.0, "share_on_the_near_atoms": 0.33, "largest_shares": {"Zr20": 0.38, "Zr21": 0.19, "O229": 0.07, "O43": 0.06}}], "included_correction_for_periodic_images_eV": 0.0, "near_atoms_angstrom": {"H251": [0.0, 0.0, 0.0], "O70": [0.48, -0.82, 0.16], "O99": [-1.3, 0.16, 2.05], "O229": [-1.82, 1.64, -0.82], "O84": [-2.33, -1.1, 0.06], "O58": [1.43, 1.62, 1.43], "Zr16": [-1.01, -2.0, 1.36], "O198": [0.59, 0.17, -2.57], "Zr10": [1.83, -1.21, -1.56], "Zr33": [2.05, -0.33, 1.83], "O97": [2.93, -0.29, -0.07], "Zr35": [-0.33, 2.07, -2.14], "O222": [1.26, 2.49, -1.12], "Zr21": [-3.02, 0.79, 0.77], "O59": [0.95, -1.88, 2.44], "O219": [0.52, -2.93, -1.84], "Zr31": [0.45, 2.38, 3.02], "Zr20": [-2.99, 3.5, -0.67], "O199": [-0.96, 4.12, -2.13], "O43": [-4.52, 2.14, 0.0], "O75": [-1.87, 5.18, 0.2], "O61": [-3.88, 3.15, -2.57], "O194": [-3.78, 4.19, 1.47], "O92": [-4.66, 4.93, -0.82]}}, "change of HSE06's formation energy in a cell of twice the area, eV": 0.03, "higher_forms_without_the_electronic_search": {"HSE06": [{"eV_higher": 0.18, "net_spin_moment_mu_B": 1, "new_bonds_angstrom": {"Zr33–O53": 2.42, "Zr33–O77": 2.79, "O70–H251": 0.97}, "broken_bonds_angstrom": {"Zr33–O70": 3.02}}], "r²SCAN": [{"eV_higher": 0.09, "net_spin_moment_mu_B": 1, "new_bonds_angstrom": {"Zr33–O53": 2.39, "Zr33–O77": 2.71, "O70–H251": 0.97}, "broken_bonds_angstrom": {"Zr33–O70": 3.04}}, {"eV_higher": 0.21, "net_spin_moment_mu_B": 1, "new_bonds_angstrom": {"O51–H251": 0.97}, "broken_bonds_angstrom": {"Zr7–O52": 3.1, "O86–Al161": 2.58}}, {"eV_higher": 0.94, "net_spin_moment_mu_B": 1, "new_bonds_angstrom": {"Zr28–H251": 2.43, "Zr35–H251": 2.38}}]}}, {"charge": "−1", "formation_energy_eV": {"HSE06": 4.15, "HISS": 4.65, "r²SCAN": 3.36}, "in_HSE06": {"net_spin_moment_mu_B": 0, "atoms": [{"atom": "H251", "bonds_angstrom": {"Zr20": 1.975, "Zr21": 1.988}, "bond_angles_degrees": [104.8], "iao_charge": -0.27}, {"atom": "Zr28", "bonds_angstrom": {"O222": 1.933, "O57": 2.02, "O58": 2.071, "O89": 2.081, "O79": 2.113, "O184": 2.692}, "iao_charge": 1.6, "iao_charge_in_the_clean_stack": 1.62}, {"atom": "O90", "bonds_angstrom": {"Zr40": 1.961, "Zr6": 2.072}, "bond_angles_degrees": [161.5], "iao_charge": -0.78, "iao_charge_in_the_clean_stack": -0.81}, {"atom": "Zr36", "bonds_angstrom": {"O51": 2.021, "O47": 2.022, "O89": 2.077, "O184": 2.117, "O175": 2.12, "O75": 2.27}, "iao_charge": 1.59, "iao_charge_in_the_clean_stack": 1.62}, {"atom": "O237", "bonds_angstrom": {"Zr29": 2.068, "Zr9": 2.195, "Zr14": 2.322}, "bond_angles_degrees": [100.5, 106.6, 140.1], "iao_charge": -0.86, "iao_charge_in_the_clean_stack": -0.89}, {"atom": "O86", "bonds_angstrom": {"Zr25": 2.126, "Zr38": 2.166, "Zr3": 2.337, "Zr37": 2.435}, "bond_angles_degrees": [90.4, 91.9, 93.7, 93.8, 112.7, 153.3], "iao_charge": -0.83, "iao_charge_in_the_clean_stack": -0.86}, {"atom": "Al161", "bonds_angstrom": {"O236": 1.798, "O101": 1.822, "O49": 1.833, "O173": 1.84, "O189": 1.905}, "iao_charge": 1.21, "iao_charge_in_the_clean_stack": 1.18}], "new_bonds_angstrom": {"Zr9–O237": 2.19, "Zr20–H251": 1.97, "Zr21–H251": 1.99, "Zr30–O229": 2.56}, "broken_bonds_angstrom": {"Zr28–O90": 2.92, "Zr36–O237": 3.25, "O86–Al161": 2.74}, "largest_move_of_a_host_atom_angstrom": {"within 5 Å": 0.83, "beyond": 0.37}, "localised_orbitals": [{"eV": 0.44, "spin": "both", "filling": 1.0, "share_on_the_near_atoms": 0.78, "largest_shares": {"H251": 0.37, "O229": 0.1, "O234": 0.07}}], "included_correction_for_periodic_images_eV": 0.03, "near_atoms_angstrom": {"O70": [0.64, -1.05, 0.22], "O99": [-1.3, 0.16, 2.03], "O58": [1.37, 1.58, 1.41], "Zr16": [-0.95, -1.95, 1.31], "Zr10": [1.7, -1.2, -1.49], "O84": [-2.36, -1.11, 0.05], "Zr33": [2.0, -0.38, 1.75], "O198": [0.56, 0.11, -2.65], "O229": [-2.11, 1.36, -1.28], "O97": [2.93, -0.19, -0.12], "Zr35": [-0.4, 1.93, -2.22], "O222": [1.21, 2.44, -1.2], "Zr21": [-2.94, 0.79, 0.75], "O59": [0.99, -1.9, 2.55], "H251": [-2.05, 2.56, 0.67], "O219": [0.27, -2.82, -2.01], "O175": [-0.3, -3.72, 0.57], "Zr28": [2.32, 3.03, 0.28], "Zr31": [0.47, 2.4, 3.03], "O57": [4.08, 2.08, 0.55], "O51": [-0.97, 3.82, 2.43], "Zr20": [-2.94, 3.51, -0.82], "O89": [1.48, 4.09, 1.86], "Zr3": [-0.66, -4.62, -1.28], "Zr38": [0.84, -3.31, -3.91], "O184": [0.93, 5.27, -0.3], "O75": [-1.83, 5.19, 0.11], "Zr14": [-2.81, 3.55, 3.34], "Zr36": [-0.09, 5.42, 1.56], "O79": [3.62, 4.27, -0.83], "Zr37": [2.7, -4.93, -0.97], "O47": [0.8, -4.7, 3.14], "Zr9": [-3.43, -3.25, 3.44], "O86": [1.07, -5.14, -2.77], "Zr25": [-0.25, 4.76, -4.02], "O90": [4.02, 4.17, 2.35], "O49": [3.61, 3.57, -3.74], "Zr6": [-5.42, 2.94, 1.79], "Zr40": [2.68, 5.1, 3.45], "O189": [2.9, -3.9, -4.73], "O237": [-2.46, -5.19, 3.75], "O101": [1.77, 4.62, -5.01], "O236": [4.04, -5.07, -2.76], "Al161": [3.29, 5.29, -4.27], "Zr29": [-1.88, -5.25, 5.74], "O173": [4.12, 5.16, -5.91]}}, "change of HSE06's formation energy in a cell of twice the area, eV": 0.02, "higher_forms_without_the_electronic_search": {"HSE06": [{"eV_higher": 0.22, "net_spin_moment_mu_B": 0, "new_bonds_angstrom": {"Zr20–H251": 1.94, "Zr21–H251": 1.94, "Zr30–O229": 2.58}}], "r²SCAN": [{"eV_higher": 0.19, "net_spin_moment_mu_B": 0, "new_bonds_angstrom": {"Zr9–O237": 2.5, "Zr20–H251": 1.96, "Zr21–H251": 1.94, "Zr30–O229": 2.63}}, {"eV_higher": 0.35, "net_spin_moment_mu_B": 0, "new_bonds_angstrom": {"Zr3–H251": 1.87, "Zr16–H251": 1.96, "Zr37–O219": 2.56}, "broken_bonds_angstrom": {"Zr3–O86": 3.24, "Zr3–O199": 3.13}}, {"eV_higher": 0.42, "net_spin_moment_mu_B": 0, "new_bonds_angstrom": {"Zr9–O237": 2.24, "Zr28–H251": 2.04, "Zr35–H251": 2.03}, "broken_bonds_angstrom": {"Zr7–O52": 3.01, "Zr28–O90": 3.22, "Zr36–O237": 3.23, "O86–Al161": 2.68}}, {"eV_higher": 0.56, "net_spin_moment_mu_B": 0, "new_bonds_angstrom": {"Zr28–H251": 2.01, "Zr35–H251": 1.99}, "broken_bonds_angstrom": {"Zr28–O90": 3.09}}, {"eV_higher": 0.73, "net_spin_moment_mu_B": 0, "new_bonds_angstrom": {"Zr9–O237": 2.27, "Zr10–H251": 2.07, "Zr35–H251": 1.92}, "broken_bonds_angstrom": {"Zr36–O237": 3.12, "Zr38–O46": 2.95, "O86–Al161": 2.8}}, {"eV_higher": 0.87, "net_spin_moment_mu_B": 0, "new_bonds_angstrom": {"Zr10–H251": 2.14, "Zr35–H251": 1.91}}, {"eV_higher": 1.43, "net_spin_moment_mu_B": 0, "new_bonds_angstrom": {"Zr31–H251": 1.98, "Zr33–H251": 2.04}}, {"eV_higher": 2.2, "net_spin_moment_mu_B": 0, "new_bonds_angstrom": {"O70–H251": 0.97}}]}}, {"charge": "−2", "formation_energy_eV": {"HSE06": 8.98, "HISS": 10.17, "r²SCAN": 7.37}, "in_HSE06": {"net_spin_moment_mu_B": 1, "atoms": [{"atom": "H251", "bonds_angstrom": {"Zr20": 1.978, "Zr21": 2.006}, "bond_angles_degrees": [99.4], "iao_charge": -0.28}, {"atom": "Zr20", "bonds_angstrom": {"H251": 1.978, "O61": 2.136, "O43": 2.153, "O92": 2.255, "O75": 2.294, "O229": 2.319, "O199": 2.503, "O194": 2.517}, "iao_charge": 1.28, "iao_charge_in_the_clean_stack": 1.6}, {"atom": "Zr28", "bonds_angstrom": {"O222": 1.92, "O57": 2.01, "O89": 2.078, "O58": 2.092, "O79": 2.1, "O184": 2.696}, "iao_charge": 1.59, "iao_charge_in_the_clean_stack": 1.62}, {"atom": "O90", "bonds_angstrom": {"Zr40": 1.955, "Zr6": 2.065}, "bond_angles_degrees": [162.7], "iao_charge": -0.78, "iao_charge_in_the_clean_stack": -0.81}, {"atom": "Zr36", "bonds_angstrom": {"O51": 2.024, "O47": 2.03, "O89": 2.069, "O175": 2.095, "O184": 2.143, "O75": 2.22}, "iao_charge": 1.58, "iao_charge_in_the_clean_stack": 1.62}, {"atom": "O237", "bonds_angstrom": {"Zr29": 2.068, "Zr9": 2.172, "Zr14": 2.378}, "bond_angles_degrees": [99.9, 107.3, 140.1], "iao_charge": -0.86, "iao_charge_in_the_clean_stack": -0.89}], "new_bonds_angstrom": {"Zr9–O237": 2.17, "Zr20–H251": 1.98, "Zr21–H251": 2.01, "Zr30–O229": 2.34}, "broken_bonds_angstrom": {"Zr28–O90": 2.93, "Zr36–O237": 3.25}, "largest_move_of_a_host_atom_angstrom": {"within 5 Å": 0.97, "beyond": 0.32}, "hirshfeld_spins": {"Zr20": 0.42, "Zr35": 0.21, "Zr21": 0.07}, "hyperfine_couplings_MHz": [{"atom": "Zr20", "isotope": "Zr-91", "isotropic": 59.4, "principal_values": [40.9, 50.8, 86.4]}, {"atom": "H251", "isotope": "H-1", "isotropic": -29.0, "principal_values": [-38.4, -25.6, -22.9]}, {"atom": "Zr35", "isotope": "Zr-91", "isotropic": 17.9, "principal_values": [8.0, 15.4, 30.3]}, {"atom": "Zr21", "isotope": "Zr-91", "isotropic": 13.4, "principal_values": [10.3, 14.0, 16.0]}], "localised_orbitals": [{"eV": 0.43, "spin": "up", "filling": 1.0, "share_on_the_near_atoms": 0.74, "largest_shares": {"H251": 0.37, "O229": 0.1, "O234": 0.07}}, {"eV": 0.47, "spin": "down", "filling": 1.0, "share_on_the_near_atoms": 0.76, "largest_shares": {"H251": 0.39, "O229": 0.09, "O234": 0.07}}, {"eV": 4.07, "spin": "up", "filling": 1.0, "share_on_the_near_atoms": 0.83, "largest_shares": {"Zr20": 0.33, "Zr35": 0.15, "H251": 0.09, "O199": 0.06}}], "included_correction_for_periodic_images_eV": 0.14, "near_atoms_angstrom": {"O70": [0.63, -1.07, 0.24], "O99": [-1.32, 0.11, 2.03], "O58": [1.35, 1.57, 1.4], "Zr16": [-0.96, -1.96, 1.3], "Zr10": [1.7, -1.2, -1.48], "O84": [-2.33, -1.12, 0.01], "O198": [0.52, 0.14, -2.6], "Zr33": [1.99, -0.38, 1.74], "O229": [-2.21, 1.31, -1.38], "O97": [2.92, -0.19, -0.11], "O222": [1.21, 2.45, -1.21], "Zr35": [-0.44, 2.03, -2.19], "Zr21": [-2.96, 0.76, 0.7], "H251": [-1.9, 2.46, 0.6], "O59": [0.98, -1.91, 2.56], "O219": [0.39, -2.93, -1.92], "O175": [-0.35, -3.75, 0.6], "Zr28": [2.3, 3.04, 0.26], "Zr31": [0.46, 2.39, 3.03], "O57": [4.03, 2.08, 0.56], "Zr20": [-2.96, 3.42, -0.77], "O51": [-0.97, 3.82, 2.47], "O89": [1.47, 4.08, 1.85], "O199": [-1.04, 4.15, -2.2], "O43": [-4.49, 2.11, -0.01], "O184": [0.91, 5.28, -0.33], "O75": [-1.83, 5.18, 0.19], "Zr14": [-2.82, 3.49, 3.32], "Zr36": [-0.1, 5.4, 1.56], "O79": [3.59, 4.3, -0.83], "O61": [-3.92, 3.21, -2.66], "O47": [0.79, -4.72, 3.15], "O194": [-3.76, 4.18, 1.49], "Zr9": [-3.45, -3.28, 3.41], "O90": [4.01, 4.16, 2.36], "Zr6": [-5.45, 2.92, 1.78], "Zr40": [2.67, 5.1, 3.43], "O92": [-4.66, 4.89, -0.83], "O237": [-2.47, -5.19, 3.73], "Zr29": [-1.89, -5.26, 5.71]}}, "change of HSE06's formation energy in a cell of twice the area, eV": 0.06, "higher_forms_without_the_electronic_search": {"r²SCAN": [{"eV_higher": 0.58, "net_spin_moment_mu_B": 1, "new_bonds_angstrom": {"Zr28–H251": 2.01, "Zr35–H251": 1.99}, "broken_bonds_angstrom": {"Zr7–O52": 3.08, "Zr28–O90": 3.14}}]}}], "charges_tried_and_not_held": {"r²SCAN": {"+2": "the charge or a change of bonds went elsewhere in the stack"}}, "agreement_of_the_functionals": {"formation_energies_of_one_sign": "4 of 4"}, "run_times": ["r²SCAN relaxation in our DFT code, 28 runs (250 to 251 atoms): 46 to 3,178 s each on 16 vCPUs (AMD EPYC, Intel Xeon).", "search of the defect's forms with the learned potential PET-MAD, 2 runs (251 atoms): 323 to 447 s each on 16 vCPUs (AMD EPYC).", "r²SCAN single point with a search for lower states in our DFT code, 5 runs (250 to 251 atoms): 138 to 968 s each on 16 vCPUs (AMD EPYC, Intel Xeon).", "r²SCAN rough single points on the proposed forms in our DFT code, 4 runs (251 atoms): 95 to 285 s each on 16 vCPUs (AMD EPYC, Intel Xeon).", "relaxations with a learned potential, and not DFT, 8 runs (251 atoms): 10 to 24 s each on one shared H100.", "HSE06 relaxation in our DFT code, 8 runs (250 to 251 atoms): 356 to 1,875 s each on 16 vCPUs (AMD EPYC, AMD EPYC 9755, Intel Xeon).", "HSE06 single point with a search for lower states in our DFT code (250 atoms): 613 s on 32 vCPUs (AMD EPYC).", "HSE06 single point with a search for lower states in our DFT code, 7 runs (251 atoms): 37 to 127 s each on one H100.", "HISS single point with a search for lower states in our DFT code, 4 runs (251 atoms): 54 to 76 s each on one H100.", "HISS single point with a search for lower states in our DFT code (250 atoms): 638 s on 32 vCPUs (AMD EPYC).", "TASK single point with a search for lower states in our DFT code, 4 runs (251 atoms): 14 to 17 s each on one H100.", "TASK single point with a search for lower states in our DFT code (250 atoms): 159 s on 16 vCPUs (AMD EPYC).", "r²SCAN relaxation in our DFT code (250 atoms): 19 s on one H100.", "HSE06 relaxation in our DFT code, 5 runs (500 to 501 atoms): 23 to 95 s each on one H100."]}